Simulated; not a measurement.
{"step": "Al(CH3)2Cl* → Al(CH3)Cl* + CH3*", "covered_by": "iPr-amd*, 2 in the cell, or 1.2 a nm²", "abbreviations": {"iPr-amd": "N,N'-diisopropylacetamidinate, C8H17N2"}, "face": "NiAl(110)", "about": "Part of a network of reactions for the thermal atomic layer deposition of NiAl on itself. The slab was cut from the crystal at rev-vdW-DF2's lattice (a = 2.881 Å), and is 6.2 Å thick, with its lowest 50% of atoms held and Al and Ni outermost. In rev-vdW-DF2 it had the lowest surface energy of 8 endings of 5 low-index faces that aren't polar, each in its smallest cell, at chemical potentials midway between those of the film's equilibria with its two neighbouring solids. In rev-vdW-DF2's tests of this slab with Cl, CO and an adatom, a finer k-mesh than the energies' moved an energy of adsorption by up to 0.02 eV (1.2%), a wider cell (where the site was the same) by 0.01 eV (1.1%), and more held layers by 0.04 eV (2.9%), where the percentages are of those energies' mean size.", "method": "Plane-wave PAW DFT in our DFT code. rev-vdW-DF2 made the structures and vibrations, from starts that learned potentials proposed, and r²SCAN+rVV10, optB88-vdW and RPBE are single points on those structures. optB88-vdW is close kin to rev-vdW-DF2, so their agreement shows little. RPBE has no dispersion, so it binds large fragments too weakly, to the slab and to each other. A star marks what is adsorbed. Energies are electronic, with no zero-point energy unless they say so. PET-MAD ran with D3 dispersion. The slab is Al56Ni56, with its lowest 56 atoms held, in a cell of 1.64 nm² by 25 Å, with a dipole correction. Its k-mesh is 2×2 shifted for structures and 3×3 for energies, which are extrapolated from a Gaussian smearing of 0.2 eV. Each energy had a search for lower electronic states. rev-vdW-DF2's also tested for a magnet, and the other methods have spin only where it found one. In a bond or a structure the slab's atoms are marked (s) and the layer's (l), and z is from the slab's highest atom under the layer alone. Atoms count as bonded within 1.22 times the sum of their covalent radii plus 0.1 Å, and hollows of different stacking aren't told apart. Wavenumbers are with the slab held still, so by the reduced mass the stretch of a bond to one of its atoms is too low, by up to about half where that atom is much the lighter. The layer is held still too, so the stretch of a heavy atom's bond to one of its light atoms can be several times too low. The layer's copies are spectators, and whatever the equation names is added to them. Every structure has that same count, which stay whole on the slab but are arranged anew, and its energy is taken against the layer alone, as its own search arranged it, which needn't be the lowest way. What is added can squeeze the spectators into the rest of a small cell, which can cost more than on a wide face at this coverage. Only a metal atom that is added, bare or in a complex, may bond to spectators, and not if one of its ligands is their like. Any other bond to one counts as another species, and so as another step. Whether such a layer would form, or last at a process's temperature, isn't tested here. Each reactant and product is at its lowest found, in a cell of its own with the whole layer. But Al(CH3)2Cl* was sought by landing the free molecule, so a lower form may lie behind a barrier. A path may pass through such a form, and the values still count from the given one.", "the_layer_alone_in_rev-vdW-DF2": {"copies_by_their_bonds": {"N to 1 Al (×2)": 2}}, "search": "The learned potential PET-MAD began 18 scans and 40 guesses with the bonds half made, tried tops in 64 further arrangements of the spectators, and refined the lowest. DFT tried 3 of its lowest paths, and a lower one may exist. Moves between sites, of the spectators too, are taken to be faster than the step.", "known_errors": ["Against 15 barriers of small molecules on Ru, Rh, Ir and NiAl, derived from measurements (three are those of functionals that match molecular beams, one of them RPBE), the mean absolute error was 0.41 eV (46% of the mean size) in rev-vdW-DF2, 0.50 (55%) in r²SCAN+rVV10, 0.35 (39%) in optB88-vdW and 0.16 (18%) in RPBE. On average rev-vdW-DF2 put the 7 from the gas 0.56 eV (77%) too low, the 5 splittings on the surface 0.29 eV (31%) too low and the 3 recombinations 0.28 eV (22%) too high. In rev-vdW-DF2, 29 differences between them of over 0.2 eV (0.87 on average) were 58% off, and 86% had the right sign. So rev-vdW-DF2 missed our pass mark (0.2 eV and 25%, with differences under 50% off and 85% right in sign). RPBE met it. Trends between faces are barely tested. No measured case had a halogen, a precursor or a large ligand, or was on Mo or a silicide.", "In all 26 whole reactions that were checked against tabulated enthalpies (of metal halides, carbonyls and RuO₄), all four methods put the way from the gaseous precursor to the film too far uphill, by a mean 1.6 to 1.9 eV a molecule (47% to 57% of the mean size). Their spread doesn't show this error, and how it's shared among the steps is unknown.", "That check is of clean faces. Among spectators only two values were checked, water's binding among O on Ru and CO's barrier to burning among O on Rh (with 0.44 of a layer, against the measured 0.5), and the mean absolute error was 0.18 eV (20% of the mean size) in rev-vdW-DF2, 0.33 (37%) in r²SCAN+rVV10, 0.18 (21%) in optB88-vdW and 0.27 (30%) in RPBE. These are too few for a pass.", "A lower arrangement may exist. A fragment that is no step's reactant has seldom had such a start.", "Of 161 random states and tops on covered faces, a search twice as long from another seed found one lower by over 0.1 eV for 29 (18%), by 1.12 eV at most, and only a higher one for 25. It found one for 1 of the 2 that had none.", "In 14 random cases with no spin in the narrower cells, VASP's r²SCAN+rVV10 gave the saddles' heights over their two ends within 0.008 eV of this program's on average (1.0% of their mean size), and 0.04 eV at worst."], "outcome": "The top is a saddle that was converged on DFT's forces, with a negative curvature along its mode. DFT relaxations from its two sides gave the structures before and after it. Those could stop at 0.05 eV/Å, so either may be a shelf and no true minimum.", "top_above_the_reactants_eV": {"covered": {"rev-vdW-DF2": 0.43, "r²SCAN+rVV10": 0.35, "optB88-vdW": 0.54, "RPBE": 0.48, "range": "0.19 eV, 42% of their mean size (0.19 eV without RPBE)"}, "clean": {"rev-vdW-DF2": 0.27, "r²SCAN+rVV10": 0.26, "optB88-vdW": 0.29, "RPBE": 0.32}}, "top_above_the_free_molecule_eV": {"covered": {"rev-vdW-DF2": -0.49, "r²SCAN+rVV10": -0.83, "optB88-vdW": -0.41, "RPBE": 1.46, "range": "2.29 eV, 287% of their mean size (0.42 eV without RPBE)", "signs": "differ, but only by RPBE's"}, "clean": {"rev-vdW-DF2": -0.89, "r²SCAN+rVV10": -1.02, "optB88-vdW": -0.92, "RPBE": 0.06}}, "rise_of_the_top_from_the_clean_face_eV": {"rev-vdW-DF2": 0.4, "r²SCAN+rVV10": 0.19, "optB88-vdW": 0.51, "RPBE": 1.39, "range": "1.20 eV, 193% of their mean size (0.32 eV without RPBE)", "signs": "agree"}, "entrance": "PET-MAD pressed the molecule through the layer onto the slab and lifted it off in several ways, and DFT relaxed only the highest point of the lowest one or two, with the height of its centre held and springs that keep its bonds from stretching far, which can raise it. A point whose layer then moved by over 0.8 Å is passed over, so the easiest way in may be lower. It lay 6.2 Å from the slab, and at -0.29 eV against the free molecule in rev-vdW-DF2. So no clear barrier over the gas was seen, but the potential may hide one further in. The layer moved by up to 0.4 Å in that relaxation, so a point further in may lie higher.", "rates": {"about": "By transition-state theory, at kT/h over the highest in free energy of the top and the two sides, with no tunnelling, diffusion or count of equivalent paths. Where two fragments meet, a constant is per site, and is to be multiplied by both coverages. The adsorbate's atoms vibrate harmonically on a rigid slab, with imaginary modes and those under 50 cm⁻¹ raised to that, which understates the entropy of what is loosely bound. They leave out the layer's own vibrations and the entropy of its arrangements. The products apart have no energy here, so no rise to them is counted.", "°C": [200, 300, 400], "forward": {"rev-vdW-DF2_zero_point_change_to_the_top_eV": -0.03, "rev-vdW-DF2_prefactor_over_the_top_at_300_°C_per_s": "4.3e+12", "log10_rate_constant_per_s": {"rev-vdW-DF2": [8.3, 9.1, 9.6], "r²SCAN+rVV10": [9.1, 9.8, 10.2], "optB88-vdW": [7.2, 8.1, 8.8], "RPBE": [7.8, 8.6, 9.2], "range": [1.9, 1.7, 1.4], "range_without_RPBE": [1.9, 1.7, 1.4]}}, "from_the_gas": {"about": "Of an ideal gas that is trapped at every collision, and then either leaves or takes this step, on 15 sites a nm². It assumes a free way to where the path begins, which may be a ready hole in the layer, so the real chance may be orders of magnitude lower.", "collisions_per_site_and_s_at_10_Pa": [8400.0, 7600.0, 7000.0], "log10_chance_per_collision_if_the_way_in_is_free": {"rev-vdW-DF2": [-0.7, -1.4, -1.9], "r²SCAN+rVV10": [0.0, 0.0, -0.1], "optB88-vdW": [-1.4, -2.0, -2.4], "RPBE": [-21.3, -18.4, -16.4], "range": [21.3, 18.4, 16.3], "range_without_RPBE": [1.4, 2.0, 2.3]}}}, "in_rev-vdW-DF2": {"apart": {"Al(CH3)2Cl*": "Al to 2 Al and 1 Ni; Cl to 1 Al", "CH3*": "C to 1 Al and 2 Ni"}, "along_the_path": {"before": {"eV_against_the_top_on_the_structures_mesh": -0.12, "parting_Al1–C2_Å": 2.25, "bonded": "Al to 2 Al and 2 Ni; C to 1 Ni"}, "top": {"eV_against_the_top_on_the_structures_mesh": 0.0, "parting_Al1–C2_Å": 3.02, "bonded": "Al to 2 Al and 2 Ni; C to 1 Ni"}, "after": {"eV_against_the_top_on_the_structures_mesh": -0.11, "parting_Al1–C2_Å": 3.94, "bonded": "Al to 2 Al and 1 Ni; C to 1 Al and 2 Ni"}}, "at_the_top": {"bonds_to_the_slab_Å": {"Al1–Ni(s)": [2.35, 2.68], "Al1–Al(s)": [2.94, 2.96], "C2–Ni(s)": [2.06]}, "own_bonds_Å": {"Al1–C6": 1.98, "Al1–Cl10": 2.22}, "bader_charge_e": 0.01, "bader_charges_e": {"Al1": 1.92, "C2": -0.34, "C6": -0.7, "Cl10": -0.83}, "work_function_eV": {"the_layer_alone": 3.48, "with_it": 3.67}, "wavenumbers_cm-1": "42 49 66 90 100 125 135 152 174 237 257 377 393 586 600 624 666 674 1157 1178 1352 1391 1394 1400 2715 2916 2931 2981 2992 3005", "to_the_nearest_spectators_Å": ["H5–H(l) 2.30", "Cl10–H(l) 2.91"], "structure_Å": "Al1 0.00 0.00 1.75; C2 2.56 1.60 1.64; H3 2.96 0.72 2.17; H4 1.79 2.06 2.29; H5 3.38 2.36 1.64; C6 -0.92 1.05 3.16; H7 -1.71 0.39 3.57; H8 -1.41 1.95 2.78; H9 -0.24 1.31 3.99; Cl10 1.12 -1.57 2.85; Al(s) -0.84 1.95 -0.31; Al(s) 1.58 -1.46 -0.26; Ni(s) -0.78 -0.53 -0.40; Ni(s) 1.59 1.10 -0.11; H(l) 5.50 2.14 2.51; H(l) 4.00 -1.26 2.69"}}, "notes": ["Some of the clean face's values are from a cell of another width.", "In RPBE the reactant lies above the free molecule at this structure, so barriers and rates from that state mean little there."], "doubts": ["Some of these results are doubtful; see the notes after them."], "notes_on_the_results": {"doubts": ["On a rigid slab the saddle has no imaginary mode, so its lowest one is left out of the rates."]}, "run_times": ["a search for a fragment's layers with the learned potential PET-MAD (274 atoms): 4,321 s on 16 vCPUs (AMD EPYC).", "anneals by molecular dynamics, and relaxations with a learned potential, and not DFT (166 atoms): 145 s on one shared H100.", "relaxations with a learned potential, and not DFT (166 atoms): 3 s on one shared H100.", "rev-vdW-DF2 relaxation of a slab in our DFT code, 4 runs (166 atoms): 204 to 1,444 s each on 16 vCPUs (AMD EPYC, Intel Xeon).", "rev-vdW-DF2 single point on a slab in our DFT code, with a search for lower electronic states, 4 runs (166 to 176 atoms): 44 to 1,193 s each on 16 vCPUs (AMD EPYC, Intel Xeon).", "a search for a fragment's poses with the learned potential PET-MAD (122 atoms): 1,490 s on 16 vCPUs (Intel Xeon).", "a search for a step's saddles with the learned potential PET-MAD, 2 runs (122 to 176 atoms): 750 to 3,143 s each on 16 vCPUs (AMD EPYC, Intel Xeon).", "a search for a fragment's poses among spectators with the learned potential PET-MAD (176 atoms): 2,486 s on 16 vCPUs (Intel Xeon).", "rev-vdW-DF2 search for a saddle and its ends in our DFT code, with the learned potential PET-MAD choosing the steps (176 atoms): 1,660 s on 16 vCPUs (AMD EPYC).", "r²SCAN+rVV10 single point on a slab in our DFT code, with a search for lower electronic states, 2 runs (166 to 176 atoms): 278 to 416 s each on 16 vCPUs (AMD EPYC, Intel Xeon).", "optB88-vdW single point on a slab in our DFT code, with a search for lower electronic states, 2 runs (166 to 176 atoms): 57 to 221 s each on 16 vCPUs (AMD EPYC, Intel Xeon).", "RPBE single point on a slab in our DFT code, with a search for lower electronic states, 2 runs (166 to 176 atoms): 79 to 125 s each on 16 vCPUs (AMD EPYC, Intel Xeon).", "rev-vdW-DF2 force constants of an adsorbate by finite differences in our DFT code, 2 runs (176 atoms): 729 to 1,194 s each on 16 vCPUs (AMD EPYC, Intel Xeon)."]}